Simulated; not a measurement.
{"formula": "La2NiOsO6", "space_group": "R-3", "property": "refractive index and optical absorption", "method": {"name": "r²SCAN+U by independent particles, moved to HSE06's gap, without excitons, local fields, phonons or spin–orbit coupling", "program": "dft", "known_error": "We have no test on magnets, and in our tests on 54 other crystals with direct gaps over 1.2 eV, it missed the refractive index measured below the gap by 3% on average."}, "notes": ["Spin–orbit coupling, which is left out, may change the gap and this spectrum.", "The onsets share the error of HSE06's gap. In our tests on 44 magnetic insulators of 3d metals, HSE06 missed the measured gap, mostly an edge of absorption, by 0.7 eV on average, and was usually too wide.", "Coordinates of k are in the reciprocal axes of the conventional cell.", "The remaining notes are on the crystal's structure and ground state.", "With spin–orbit coupling a gap in r²SCAN+U is usually too narrow, so it needn't be nearer the real one than the gap without.", "The magnetic orders were compared without spin–orbit coupling, which is strong on Os, and can change which is lowest.", "r²SCAN+U can choose the wrong magnetic order, or give one to a crystal that really has none."], "caution": "Some of these results are doubtful; see the notes after them.", "structure": {"cell": {"a": 5.732, "c": 12.986}, "sites": [["La", "6c", 0, 0, 0.252], ["Ni", "3a", 0, 0, 0], ["Os", "3b", 0, 0, 0.5], ["O", "18f", 0.0014, 0.4182, 0.2474]], "relaxed_in": "r²SCAN+U (U = 2.4 eV on Ni)", "starting_structure": "a calculated one from the Alexandria database"}, "values": {"refractive_index_at_long_wavelengths": 2.38, "electronic_permittivity": 5.65, "refractive_index_at_589_nm": 2.2, "refractive_index_at_589_nm_by_polarisation": {"across c": 2.19, "along c": 2.21}, "birefringence_at_long_wavelengths": 0.006, "birefringence_at_589_nm": 0.023, "abbe_number": null, "onset_of_direct_absorption_at_1_per_μm_eV": 1.96, "onset_above_band_gap_eV": 0.22, "onset_of_direct_absorption_at_10_per_μm_eV": 1.99, "direct_absorption_at_589_nm_per_μm": 25, "efficiency_of_an_ideal_solar_cell_0.5_μm_thick_by_direct_absorption_percent": 11.6}, "ground_state": {"method": "r²SCAN+U", "program": "dft", "energy_above_hull_meV_per_atom": 60, "magnetic_order": "ferrimagnetic"}, "notes_on_the_results": {"notes": ["Every transition is moved up by 1.19 eV, which makes the least direct gap 1.96 eV, as in HSE06. The band gap in HSE06 is 1.73 eV, and without phonons nothing is absorbed between the two.", "The transition across r²SCAN+U's least direct gap, at a point near k = (0.2, 0.03, 1.37), is weak: its Kane energy 2|p|²/m is 0.04 eV, as a mean over polarisations (0.05 across c and 0.02 along c). No transition at that point up to 3.0 eV higher has a mean Kane energy of 1 eV. But absorption is strong just above that gap, so the transition across the least direct gap doesn't describe the edge.", "Up to 9 eV, the mean ε₂, smoothed by 0.1 eV, has peaks of 3.9 at 2.1 eV, 3.4 at 4.4 eV, 3.3 at 6.0 eV and 6.0 at 7.8 eV.", "Light of 589 nm lies above the direct gap, so the index there is the real part of a complex one, which we haven't tested and which can change fast with the wavelength. The mean index doesn't rise from 656 nm to 486, where it is 2.85 and 2.20, so it has no Abbe number.", "Sunlight (AM1.5G) offers 21.5 mA/cm² above the band gap of 1.73 eV, of which a film 500 nm thick on a mirror, with no reflection at its front, absorbs 8.9 by direct transitions. With only the radiative loss of a perfect absorber with that gap, a film's efficiency would be 11.6%. That is as uncertain as the absorption near the edge.", "The shift exceeds the gap that it corrects, so the strength of the absorption near the edge is uncertain. Where that absorption is strong, the index is uncertain too, even at long wavelengths. In a magnet one shift for all transitions is crude, and those within an ion's own shell, which colour many such crystals, are missing. If p, d or f levels of Os form a band edge, spin–orbit coupling mixes them, which can brighten a weak or forbidden transition, though not one that parity forbids. r²SCAN+U misplaces the f levels of La, so the transitions from or to them are unreliable.", "HSE06 can hold up moments and open a false gap in a compound of a 4d or 5d metal that is really a metal, as many ruthenates and molybdates are.", "The remaining notes are on the crystal's structure and ground state.", "The crystal has moments on Os, which has no U, and in our tests on such compounds the gap in r²SCAN+U was typically a third of HSE06's."]}, "run_times": {"this_property": ["HSE06 single point with band energies (10 atoms, 4×4×4 k-mesh, bands at 2 k-points, spin-polarised): 24 s on 16 vCPUs (Intel Xeon).", "r²SCAN+U single point with independent-particle optics (10 atoms, 7×7×7 k-mesh, 109 bands, k·p interpolation between the k-points, spin-polarised): 30 s on 16 vCPUs (Intel Xeon).", "r²SCAN+U single point with independent-particle optics (10 atoms, 7×7×7 k-mesh, 1 k-point for the optics, 48 empty bands, spin-polarised): 16 s on 16 vCPUs (Intel Xeon).", "Together these used 19 vCPU-minutes."]}}